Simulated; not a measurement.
{"title": "The resistivity that dilute B adds to Nb", "method": "Plane-wave PAW DFT in our DFT code, at 570 eV with a Fermi–Dirac smearing of 0.1 eV. In a small cell of 64 sites, r²SCAN relaxed each defect from one or more shaken starts with no symmetry, and the lowest end was searched for lower electronic and magnetic states in each functional but LAK, which is run without spin, and only where r²SCAN finds no moment. A moment that gains under 0.01 eV is dropped. That form, and up to two within 0.2 eV of it, were then relaxed with their symmetry held in a large cell of 216 sites at the crystal's own lattice, which chose between them. The resistivity is that of a lone defect in the infinite metal, to all orders in the large cell's self-consistent potential (on 3×3×3 k-points), and is averaged over its equivalent sites and orientations. One at.% is one defect for each 100 of the crystal's atoms. PBEsol, RPBE and LAK take the same structure, scaled to their own volume of the crystal. It's the cold, dilute limit, with no phonons, clusters or Kondo effect, and with no spin–orbit coupling unless that is named.", "our tests": "In our r²SCAN tests on about ten symmetric defects in six good metals, a denser mesh or a smearing of 0.04 eV changed the resistivity by at most 2%, and a cell of half the size by at most 4% (or 5% for one very weak scatterer). On 28 impurities' places, about twice as many fresh starts of the same kinds found nothing lower by more than about 0.01 eV, but other kinds of start often did. The functionals' spread is no bound on the error. Every guest between the sites also had a separate search, which began with it in a host atom's place. That found a lower form for about one in twelve, all in compounds, and their records give that form or tell of it. About half of all the guests between the sites also had a wider search in VASP, which led to a form lower than ours for about 4% of them, so some of the rest probably have one too. Where H, B, C, N, O, F, P, S, Cl or Ar stands for a host atom, it was also searched from farther off that site. That found a lower form or pair at about one site in five, as their records say. Other guests had that search only in a few roomy hosts. About 600 of the searched sites also had a wider search in VASP, which led to a still lower form or pair at about 4% of them, so some of the rest probably have one too.", "lab check": "This method passed its lab check on elemental metals. The main method differed from the measured residual resistivities of 67 solutes and vacancies, in 12 elemental metals, by 30% on average, where our limit for passing is 35%. The 6 vacancies were off by a factor of 1.6 on average (5 too high), and the 12 solutes in cobalt by a factor of 1.6 on average (11 too low). The worst was a magnetic solute, too low by a factor of 4.9 in r²SCAN, but within a quarter in three other functionals. The main method differed from 6 less certain values, among them Ru's only two, by a factor of 2.3 on average. We found no measurement for Rh, Ir or a compound.", "host": {"formula": "Nb", "structure": "bcc", "space group": "Im-3m (229)", "a, b and c in r²SCAN, Å": [3.304, 3.304, 3.304]}, "defects": [{"defect": "B between the sites", "the added resistivity in the dilute limit, in µΩ·cm per at.%, as a mean over directions": {"r²SCAN": 6.25, "PBEsol": 5.85, "RPBE": 6.1, "LAK": 6.88}, "the methods' range, as % of their mean": 16, "that resistivity from the small cell, in r²SCAN": {"relaxed": 5.84}, "the relaxed defect, in r²SCAN": {"nearest atoms' distances from it, Å (and those of their sites in the perfect crystal)": ["2 Nb at 2.13 (1.65)", "4 Nb at 2.28 (2.34)"], "largest move of a host atom, Å": 0.48, "swelling of the crystal at a fixed number of sites, Å³, from the stress": 10.3, "Bader charge, e": -1.61}, "search": {"starts": 4, "of which ended in this form": 4}}, {"defect": "B on the Nb site", "the added resistivity in the dilute limit, in µΩ·cm per at.%, as a mean over directions": {"r²SCAN": 5.71, "PBEsol": 5.48, "RPBE": 5.67, "LAK": 6.13}, "the methods' range, as % of their mean": 11, "that resistivity from the small cell, in r²SCAN": {"relaxed": 5.92, "with the host's atoms left on their sites": 4.6}, "the relaxed defect, in r²SCAN": {"nearest atoms' distances from it, Å (and those of their sites in the perfect crystal)": ["1 Nb at 2.51 (2.52)", "3 Nb at 2.67 (2.77)", "3 Nb at 2.86 (2.99)", "3 Nb at 3.04 (3.12)", "1 Nb at 3.07 (3.21)"], "largest move of a host atom, Å": 0.14, "distance from the site's middle, Å": 0.34, "swelling of the crystal at a fixed number of sites, Å³, from the stress": -11.6, "Bader charge, e": -1.25}, "search": {"starts": 4, "of which ended in this form": 4}}], "where it sits": {"about": "Each place's energy over the lowest one's, in eV, with any host atom that it replaces returned to the crystal. Vibrations are left out, and this doesn't say how much dissolves.", "between the sites": {"r²SCAN": 0.0, "PBEsol": 0.0, "RPBE": 0.0}, "on the Nb site": {"r²SCAN": 1.43, "PBEsol": 1.19, "RPBE": 1.42}}, "series": ["The resistivity of B between the sites in conductors for wiring", "The resistivity of foreign atoms between the sites of Nb", "The resistivity of B in place of an atom in conductors for wiring", "The resistivity of foreign atoms on the Nb site of Nb"], "structures, in r²SCAN": {"crystal": {"primitive vectors, Å": [[-1.6522, 1.6522, 1.6522], [1.6522, -1.6522, 1.6522], [1.6522, 1.6522, -1.6522]], "atoms, Å": ["Nb 0 0 0"], "supercell, in primitive vectors": [[6, 0, 0], [0, 6, 0], [0, 0, 6]]}, "B between the sites": {"place in the crystal, Å": [1.652, 1.652, 0.0], "nearest atoms, from there": ["B 0 0 0", "Nb 0 0 -2.128", "Nb 0 0 2.128", "Nb -1.614 -1.614 0", "Nb 1.614 -1.614 0", "Nb -1.614 1.614 0", "Nb 1.614 1.614 0", "Nb 0 -3.289 1.667", "Nb 3.289 0 -1.667", "Nb -3.289 0 -1.667", "Nb -3.289 0 1.667", "Nb 0 3.289 -1.667", "Nb 3.289 0 1.667", "Nb 0 3.289 1.667", "Nb 0 -3.289 -1.667", "Nb 1.705 1.705 -3.405", "Nb -1.705 1.705 -3.405", "Nb -1.705 -1.705 3.405", "Nb 1.705 -1.705 3.405", "Nb -1.705 1.705 3.405", "Nb 1.705 1.705 3.405", "Nb 1.705 -1.705 -3.405", "Nb -1.705 -1.705 -3.405"]}, "B on the Nb site": {"place in the crystal, Å": [0.0, 0.0, 0.0], "nearest atoms, from there": ["B 0.199 0.199 0.199", "Nb -1.581 -1.581 1.55", "Nb -1.581 1.55 -1.581", "Nb 1.55 -1.581 -1.581", "Nb -1.575 -1.575 -1.575", "Nb 1.594 1.594 -1.606", "Nb 1.594 -1.606 1.594", "Nb -1.606 1.594 1.594", "Nb 1.648 1.648 1.648", "Nb 3.223 0.015 0.015", "Nb 0.015 3.223 0.015", "Nb 0.015 0.015 3.223", "Nb -3.334 0.002 0.002", "Nb 0.002 -3.334 0.002", "Nb 0.002 0.002 -3.334", "Nb 0.003 -3.286 3.276", "Nb 0.003 3.276 -3.286", "Nb -3.286 0.003 3.276", "Nb -3.286 3.276 0.003", "Nb 3.276 0.003 -3.286", "Nb 3.276 -3.286 0.003", "Nb -0.003 -3.287 -3.287", "Nb -3.287 -0.003 -3.287", "Nb -3.287 -3.287 -0.003", "Nb 3.302 3.302 0.007", "Nb 3.302 0.007 3.302", "Nb 0.007 3.302 3.302"]}}, "run_times": ["r²SCAN relaxation of the perfect crystal in our DFT code (1 atoms): 4 s on 8 vCPUs (AMD EPYC).", "r²SCAN relaxations from several starts, without symmetry, in our DFT code, 2 runs (64 to 65 atoms): 873 to 921 s each on 16 vCPUs (AMD EPYC).", "r²SCAN search for lower electronic states in our DFT code, 2 runs (64 to 65 atoms): 1,143 to 1,516 s each on 16 vCPUs (AMD EPYC, Intel Xeon Platinum 8259CL).", "PBEsol stresses of the perfect crystal, for its volume, in our DFT code (1 atoms): 7 s on 8 vCPUs (AMD EPYC).", "PBEsol search for lower electronic states in our DFT code, 2 runs (64 to 65 atoms): 307 to 798 s each on 16 vCPUs (AMD EPYC, AMD EPYC 9755).", "RPBE stresses of the perfect crystal, for its volume, in our DFT code (1 atoms): 7 s on 8 vCPUs (AMD EPYC).", "RPBE search for lower electronic states in our DFT code, 2 runs (64 to 65 atoms): 654 to 1,098 s each on 16 vCPUs (Intel Xeon, Intel Xeon 6975P-C).", "r²SCAN relaxation in our DFT code (217 atoms): 1,135 s on 16 vCPUs (Intel Xeon).", "r²SCAN residual resistivity in our DFT code, 5 runs (64 to 217 atoms): 126 to 1,152 s each on 16 vCPUs (AMD EPYC, AMD EPYC 9755, Intel Xeon, Intel Xeon 6975P-C).", "PBEsol residual resistivity in our DFT code, 2 runs (216 to 217 atoms): 531 to 1,374 s each on 16 vCPUs (AMD EPYC 9755, Intel Xeon).", "RPBE residual resistivity in our DFT code, 2 runs (216 to 217 atoms): 392 to 916 s each on 16 vCPUs (AMD EPYC, Intel Xeon 6975P-C).", "LAK stresses of the perfect crystal, for its volume, in our DFT code (1 atoms): 10 s on 8 vCPUs (AMD EPYC).", "LAK residual resistivity in our DFT code (217 atoms): 1,576 s on 16 vCPUs (Intel Xeon).", "r²SCAN single point on the perfect supercell in our DFT code, 2 runs (64 to 216 atoms): 40 to 46 s each on 16 vCPUs (AMD EPYC, Intel Xeon).", "PBEsol single point on the perfect supercell in our DFT code (216 atoms): 44 s on 16 vCPUs (AMD EPYC).", "RPBE single point on the perfect supercell in our DFT code (216 atoms): 43 s on 16 vCPUs (AMD EPYC).", "r²SCAN stresses of the perfect crystal, for its volume, in our DFT code (1 atoms): 8 s on 8 vCPUs (AMD EPYC).", "r²SCAN relaxation in our DFT code, in which at least one calculation stopped for want of memory: 350 s on 16 vCPUs (Intel Xeon 6975P-C).", "r²SCAN relaxation in our DFT code (216 atoms): 41 s on one H100.", "LAK residual resistivity in our DFT code, in which at least one calculation stopped for want of memory: 782 s on 16 vCPUs (AMD EPYC 9755).", "LAK residual resistivity in our DFT code (216 atoms): 42 s on one H100."]}